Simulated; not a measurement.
{"formula": "ScPd2Al3", "space_group": "P6/mmm", "property": "Bader charges", "method": {"name": "r²SCAN, with Bader's analysis of the density", "program": "our DFT code", "known_error": "In our tests on over 100 crystals, our DFT code's and VASP's mean charges of an element differed by 0.01 e in the median, and by about 0.3 e at most, in perchlorates, where our DFT code's match a calculation with all the electrons."}, "notes": ["A Bader charge is not an oxidation state: in a salt it's usually smaller, and in an alloy it also counts how the atoms share the space.", "Our own script averages the atoms' charges, and gives any maximum of the density on a bond between two like atoms of a non-metal or metalloid to those atoms.", "Electrons between the atoms, as in an electride, count as an atom's unless the density has a maximum there."], "values": {"mean_charges_e": {"Sc": 1.63, "Pd": -2.62, "Al": 1.2}, "mean_basin_volumes_Å3": {"Sc": 12.4, "Pd": 27.0, "Al": 11.0}}, "structure": {"cell": {"a": 5.246, "c": 4.177}, "sites": [["Sc", "1a", 0, 0, 0], ["Pd", "2c", "1/3", "2/3", 0], ["Al", "3g", 0.5, 0, 0.5]], "relaxed_in": "r²SCAN", "starting_structure": "a calculated one from the Alexandria database"}, "ground_state": {"method": "r²SCAN", "program": "our DFT code", "energy_above_hull_meV_per_atom": 47, "magnetic_order": "none"}, "run_times": {"this_property": ["Our DFT code, r²SCAN single point with Bader charges (6 atoms, 1,200 k-points): 20 s on 4 vCPUs (AMD EPYC)."]}}